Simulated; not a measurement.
{"formula": "MgN2Cl2", "space_group": "C2/m", "property": "effective masses", "method": {"name": "r²SCAN+rVV10 without spin–orbit coupling or phonons, as the bare bands' conductivity masses, averaged over each edge's carriers at 300 K", "program": "The DFT code and BoltzTraP2 26.3.1", "known_error": "We have no test on bands as narrow as its holes', whose masses depend strongly on the functional, and whose real carriers often hop as small polarons, while in our tests the electrons' masses of 12 semiconductors were 8% off HSE06's."}, "notes": ["The layers lie in the ab plane.", "A carrier's mass is the harmonic mean over directions.", "The distance to the next band is the least at one k-point, among the states within 0.1 eV of the edge.", "Values are capped at 50 mₑ. A heavier mass is only rough, and the interpolation's noise can make it far too light.", "Coordinates of k are in the reciprocal axes of the conventional cell.", "The remaining notes are on the crystal's structure and ground state.", "The gap in r²SCAN+rVV10 is typically 20 to 30% too narrow, by our tests."], "caution": "Some of these results are doubtful; see the notes after them.", "values": {"electron_mass_mₑ": 2.5, "electron_masses_by_direction_mₑ": {"along b": 1.6, "along a": 1.9, "normal to the ab plane": "over 50"}, "electron_mass_within_layers_mₑ": 1.7, "electron_density_of_states_mass_mₑ": 5.3, "effective_density_of_conduction_states_at_300_K_per_cm3": 3.1e+20, "conduction_bottom_at": "zone-boundary point k = (0.5, 0.5, −0.5)", "distance_to_the_next_conduction_band_eV": 0.67, "hole_mass_mₑ": 4.7, "hole_masses_by_direction_mₑ": {"along b": 3.1, "along a": 3.3, "normal to the ab plane": "over 50"}, "hole_mass_within_layers_mₑ": 3.2, "hole_density_of_states_mass_mₑ": 8.3, "effective_density_of_valence_states_at_300_K_per_cm3": 6e+20, "valence_top_at": "Γ", "distance_to_the_next_valence_band_eV": 0.0}, "structure": {"cell": {"a": 6.3, "b": 3.621, "c": 9.32, "beta": 96.66}, "sites": [["Mg", "2a", 0, 0, 0], ["N", "4i", 0.0486, 0, 0.4551], ["Cl", "4i", 0.3584, 0, 0.1475]], "relaxed_in": "r²SCAN+rVV10", "starting_structure": "a calculated one from the Alexandria database"}, "ground_state": {"method": "r²SCAN+rVV10", "program": "dft", "energy_above_hull_meV_per_atom": 4, "magnetic_order": "none"}, "notes_on_the_results": {"notes": ["Electrons, whose edge lies at the zone-boundary point k = (0.5, 0.5, −0.5): 1.55 mₑ along b, 1.85 along a and 54 normal to the ab plane, with a harmonic mean of 2.50. Within the layers the mass runs from 1.55 mₑ along b to 1.85 along a, with a harmonic mean of 1.69. Their density-of-states mass, with all bands and valleys, is 5.30 mₑ. At the edge's own wavevector, the next band lies 0.95 eV higher. Among the states within 0.1 eV of the edge, that vertical distance falls to about 0.67 eV.", "Holes, whose edge lies at Γ: 3.11 mₑ along b, 3.28 along a and 56 normal to the ab plane, with a harmonic mean of 4.66. Within the layers the mass runs from 3.11 mₑ along b to 3.28 along a, with a harmonic mean of 3.20. Their density-of-states mass, with all bands and valleys, is 8.33 mₑ. At the edge's own wavevector, the next band lies 0.01 eV lower. Among the states within 0.1 eV of the edge, that vertical distance falls to zero.", "HSE06 puts the conduction bottom at Γ, so the electrons' masses may differ from these.", "A check of the slopes at some points suggests that the interpolation makes the holes about 12% too heavy."]}, "run_times": {"this_property": ["r²SCAN+rVV10 single point with band energies, 2 runs (5 atoms, 98 k-points): 9 s (bands at 164 k-points) and 10 s (bands at 265 k-points) on 4 vCPUs (Intel Xeon).", "r²SCAN+rVV10 single point with band energies, 3 runs (5 atoms, 98 k-points): from 5 s (bands at 301 k-points) to 6 s (bands at 320 k-points) on 16 vCPUs (Intel Xeon), summing to 16 s.", "BoltzTraP2, band interpolation and Boltzmann transport (5 atoms, 6 bands, 690 irreducible k-points): 18 s on 4 vCPUs (AMD EPYC).", "Together these used 6.7 vCPU-minutes."]}}